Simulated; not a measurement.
{"formula": "AsP", "space_group": "P3m1", "property": "one free layer's structure and bands, and the energy to peel it off the crystal", "method": {"name": "r²SCAN+rVV10, with HSE06 for the gap that is marked so", "program": "dft", "known_error": "In our tests its exfoliation energies lay within the wide scatter of measurements for three crystals and 35% under the one measurement for a fourth, the gaps of 11 monolayers were on average a fifth narrower than tunnelling spectra give on a substrate (which itself narrows them), and the ionisation energies of three dichalcogenides were within 0.15 eV of the usual values on a substrate, so that with the narrow gaps their affinities came out 0.4 to 0.6 eV too large, while wide-gap BN's ionisation energy was 1.5 eV too small. Those tests were all without HSE06."}, "notes": ["A layer's two faces differ, and the crystal's layers all point one way, so the free layer's energy includes that of the field across it, which the crystal lacks.", "The layer is polar, so its ionisation energies and affinities are for its lower face and then its upper one, by the heights in its structure.", "The layer's values leave out spin–orbit coupling.", "The layer was relaxed with about 14 Å of vacuum between its images, keeping its symmetry, and wasn't tested for distortions or unstable vibrations. Its cell is converged to about 0.3% by its stress, with any steps made between relaxations in fixed cells.", "The space group and the ground state are the bulk crystal's, as are the sizes of the errors in the later notes, though their warnings about the method hold for the layer too."], "caution": "Some of these results are doubtful; see the notes after them.", "values": {"exfoliation_energy_meV_per_Å2": 16.2, "exfoliation_energy_meV_per_atom": 83, "layer_band_gap_eV": 2.16, "layer_gap_is_direct": false, "layer_least_direct_gap_eV": 2.43, "layer_valence_top_at": "Γ", "layer_conduction_bottom_at": "a point 0.7 of the way from Γ to M", "layer_band_gap_hse06_eV": 2.54, "layer_ionisation_energy_eV": [5.88, 6.35], "layer_electron_affinity_eV": [3.72, 4.2], "layer_step_in_vacuum_level_eV": 0.47, "layer_magnetic_order": "none", "layer_thickness_between_outermost_nuclei_Å": 1.3, "layer_strain_when_freed_percent": -0.5, "layer_spacing_in_the_crystal_Å": 4.57, "shortest_contact_between_layers_Å": 3.83}, "structure": {"free_layer": {"layer_group_in_its_standard_setting": "p3m1", "cell": {"a": 3.422, "b": 3.422, "gamma": 120.0}, "columns": ["element", "x", "y", "height_Å"], "atoms": [["As", 0.3333, 0.6667, -0.651], ["P", 0.0, 0.0, 0.651]], "relaxed_in": "r²SCAN+rVV10"}, "bulk_crystal": {"cell": {"a": 3.438, "c": 4.575}, "sites": [["As", "1a", 0, 0, 0], ["P", "1b", "1/3", "2/3", 0.2841]], "relaxed_in": "r²SCAN+rVV10", "starting_structure": "a calculated one from the Alexandria database"}}, "ground_state": {"method": "r²SCAN+rVV10", "program": "dft", "energy_above_hull_meV_per_atom": 66, "magnetic_order": "none"}, "notes_on_the_results": {"notes": ["Where the edges lie is less sure than the gap, since other valleys may come close.", "In HSE06, by the DFT code, at the same positions and without spin–orbit coupling or a dipole correction, the layer's gap is 2.54 eV, indirect by 0.37 eV. The crystal's gap in HSE06 is 0.19 eV.", "The shortest contact between the crystal's layers is As–P, which may be partly a chemical bond, unlike those in the van der Waals crystals of our tests.", "The remaining notes are on the crystal's structure and ground state.", "Another structure of this formula, one from the Materials Project in space group C2/m, lies 41 meV per atom below the crystal.", "The ground state's bands, in r²SCAN+rVV10, touch or overlap only slightly, and that functional can close a real gap."]}, "run_times": {"this_property": ["r²SCAN+rVV10 single point, 7 runs (2 atoms): from 4 s (49 k-points, cell with vacuum) to 29 s (3,840 k-points) on 4 vCPUs, summing to 1.8 min.", "r²SCAN+rVV10 single point (2 atoms, 3,840 k-points): 13 s on 16 vCPUs (AMD EPYC).", "r²SCAN+rVV10 relaxation in a fixed cell, 3 runs (2 atoms, 256 k-points, cell with vacuum): from 6 s (5 steps) to 9 s (4 steps) on 4 vCPUs, summing to 22 s.", "r²SCAN+rVV10 single point with band energies, 2 runs (2 atoms, 49 k-points, cell with vacuum): 6 s (bands at 69 k-points) and 6 s (bands at 52 k-points) on 4 vCPUs.", "HSE06 single point with band energies, 2 runs (2 atoms): 6 s (98 k-points, bands at 6 k-points, cell with vacuum) and 15 s (384 k-points, bands at 3 k-points) on 16 vCPUs.", "Together these used 18 vCPU-minutes."]}}